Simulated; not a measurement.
{"formula": "SnVF2", "space_group": "C2/m", "property": "magnetocrystalline anisotropy and orbital moments", "method": {"name": "r²SCAN with spin–orbit coupling, by second variation with a local stand-in for r²SCAN's exchange–correlation kernel in the spins' response", "program": "dft", "known_error": "On 20 ferromagnetic metals in our tests, given their measured structures and orders, it had the measured easy direction for 15 and the anisotropy constant within a factor of two for 10, but another order can reverse its sign."}, "notes": ["The finest k-mesh has 2,304 points, with 91 empty bands and a smearing of 0.1 eV.", "In the calculated order, spins are opposed in all of the V–V pairs at 3.17 Å and in none at 3.22 Å. The real crystal's pattern can be another.", "The remaining notes are on the crystal's structure and ground state.", "A non-collinear magnetic order, of which none was calculated, may be lower.", "r²SCAN+U+rVV10 can choose the wrong magnetic order, or give one to a crystal that really has none.", "With a U, an order of the d orbitals can distort a crystal far more than it really does."], "caution": "The crystal's structure or ground state is in some doubt; see the notes after the results.", "values": {"anisotropy_constant_MJ_per_m3": null}, "structure": {"cell": {"a": 5.451, "b": 3.22, "c": 8.767, "beta": 102.74}, "sites": [["Sn", "2a", 0, 0, 0], ["V", "2d", 0, 0.5, 0.5], ["F", "4i", 0.2036, 0, 0.6148]], "relaxed_in": "r²SCAN+U+rVV10 (U = 1 eV on V)", "starting_structure": "a calculated one from the Alexandria database"}, "ground_state": {"method": "r²SCAN+U+rVV10", "program": "dft", "energy_above_hull_meV_per_atom": 268, "magnetic_order": "antiferromagnetic"}, "notes_on_the_results": {"notes": ["None of the figures below is given as a value, since it is an oxide or a halide that comes out as a metal, which is often false and then spoils the anisotropy.", "Spin–orbit coupling is added to the collinear state by second variation. In r²SCAN the spin moments within atomic spheres are V ±2.25 μB. This calculation leaves out the U, so its moments and gap differ from the ground state's.", "The easiest direction comes out as [0.37 0 1]. Spins along b cost 0.048 meV per magnetic atom more, and along [1 0 −0.01], the hardest, 0.089. The barrier between the first two is K = 0.103 MJ/m³, to within about 0.001 from the k-points and their smearing.", "Orbital moments within atomic spheres, in second variation, with the spins along [0.37 0 1] and then along b, and positive where parallel to the atom's spin: V −0.028 and −0.024 μB.", "The remaining notes are on the crystal's structure and ground state.", "The crystal's relaxation began in space group R-3m with 4 atoms in the primitive cell, and didn't keep that symmetry.", "The crystal comes out as a metal with its U, which suits insulators: a U favours moments, and an order of charges or orbitals that would open a gap can be missed."]}, "run_times": {"this_property": ["r²SCAN single point with force-theorem magnetic anisotropy, 2 runs (8 atoms, 288 k-points, spin-polarised): 32 s and 1.8 min (2,304-point k-mesh for the non-self-consistent bands) on 16 vCPUs (AMD EPYC).", "pymatgen, Ewald sums of magnetic dipoles: 1 s on 4 vCPUs (AMD EPYC).", "Together these used 37 vCPU-minutes."]}}